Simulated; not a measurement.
{"formula": "RuOF2", "space_group": "Immm", "property": "surface energy and band edges", "of": {"face": "(0 0 1)", "termination": "F, with RuO at 1.27 Å beneath it as cut"}, "method": {"name": "r²SCAN+rVV10 on a slab, with HSE06 for the band edges that are marked so", "program": "dft", "known_error": "Magnets with a gap are untested, and on ten faces of other crystals ionisation energies were on average 0.8 eV too low in r²SCAN and 0.4 eV off in HSE06, and up to 1.7 and 1.1 too low."}, "notes": ["The slab was started in the crystal's magnetic order, and no other was tried at the face.", "Layers, chains or molecules can stay where the learned potential left them, with forces under the limit, so the outer atoms' moves are unsure.", "The moments are sizes, for each element's outermost atoms, however deep those lie. Each is within a sphere whose radius is about 0.4 of its atom's shortest bond, so a change in that bond at the face changes the value by that alone.", "The cut breaks no bond between nearest neighbours.", "The slab's atoms weren't shaken in DFT, so any distortion that orders the orbitals at the face may have been missed. In our tests with a U on six faces whose ions have a choice of orbitals, shaking lowered two surface energies, by 12 and 23%.", "The slab is bare and stoichiometric. A learned potential (PET-OMat) chose its cut and starting positions, from which r²SCAN+rVV10 relaxed it, with its middle held. A reconstruction may have been missed.", "The remaining notes are on the crystal's structure and ground state.", "Without a U, the gap in r²SCAN+rVV10 of a compound with moments on an open d shell can be several times too narrow.", "r²SCAN+rVV10 can choose the wrong magnetic order, or give one to a crystal that really has none."], "caution": "The crystal's structure or ground state is in some doubt; see the notes after the results.", "values": {"surface_energy_J_per_m2": 0.2, "cleavage_energy_meV_per_A2": 24.8, "ionisation_energy_eV": 6.92, "electron_affinity_eV": 6.17, "ionisation_energy_hse06_eV": 7.9, "electron_affinity_hse06_eV": 5.68, "gap_at_face_eV": 0.76, "tensile_surface_stress_averaged_over_directions_N_per_m": 0.0, "outer_atoms_move_out_from_slab_middle_A": {"F": 0.0}, "moment_within_spheres_of_topmost_atoms_μB": {"Ru": 0.55}, "their_moment_within_spheres_in_the_crystal_μB": {"Ru": 0.54}}, "structure": {"cell": {"a": 3.139, "b": 3.636, "c": 8.354}, "sites": [["Ru", "2a", 0, 0, 0], ["O", "2d", 0.5, 0, 0.5], ["F", "4j", 0.5, 0, 0.1519]], "relaxed_in": "r²SCAN+rVV10", "starting_structure": "a calculated one from the Open Quantum Materials Database", "slab": {"atoms": 40, "thickness_A": 20.9, "surface_cell": {"a": 4.8, "b": 4.8, "gamma": 98.4}}}, "ground_state": {"method": "r²SCAN+rVV10", "program": "dft", "energy_above_hull_meV_per_atom": 32, "magnetic_order": "antiferromagnetic"}, "notes_on_the_results": {"notes": ["The remaining notes are on the crystal's structure and ground state.", "The ground state leaves out spin–orbit coupling, which is strong on Ru, and can change or remove the moments, and with them the order and any gap."]}, "run_times": {"this_property": ["The learned potential PET-OMat, first guess at the structure, which DFT may not use (8 atoms): 8 s on 4 vCPUs (Intel Xeon).", "The learned potential PET-OMat, screening and relaxations of candidate slabs (at most 96 atoms, 13 faces): 3.9 min on 16 vCPUs (AMD EPYC).", "r²SCAN+rVV10 relaxation in a fixed cell, 2 runs (25 k-points, spin-polarised, cell with vacuum): 16 s (24 atoms, 4 steps) and 23 s (40 atoms, 2 steps) on 16 vCPUs (AMD EPYC).", "r²SCAN+rVV10 single point, 4 runs (spin-polarised): from 6 s (24 atoms, 16 k-points, cell with vacuum) to 28 s (40 atoms, 36 k-points, cell with vacuum) on 16 vCPUs (AMD EPYC), summing to 58 s.", "r²SCAN+rVV10 single point with band energies (40 atoms, 36 k-points, bands at 38 k-points, spin-polarised, cell with vacuum): 62 s on 16 vCPUs (AMD EPYC).", "r²SCAN+rVV10 single point with band energies, 2 runs (8 atoms, bands at 1 k-point, spin-polarised): 7 s (80 k-points) and 11 s (192 k-points) on 4 vCPUs (AMD EPYC).", "HSE06 single point with band energies (8 atoms, 80 k-points, bands at 6 k-points, spin-polarised): 19 s on 16 vCPUs (AMD EPYC).", "HSE06 single point (24 atoms, 16 k-points, spin-polarised, cell with vacuum): 68 s on 16 vCPUs (AMD EPYC).", "Together these used 2.2 vCPU-hours."]}}